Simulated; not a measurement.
{"what": "The passage of one V atom through monolayer 1T-PtSe₂ with no defect.", "series": ["Metals through monolayer 1T-PtSe₂ with no defect (the metal changes)", "V through openings in monolayer 1T-PtSe₂ (the opening changes)", "V through sheets with no defect (the sheet changes)"], "method": "Plane-wave PAW DFT in our DFT code, with a smooth cutoff about 570 eV, Gaussian smearing of 0.01 eV, a dipole correction and a search for lower electronic states at each minimum and top. Structures, and every value that names no other method, are from r²SCAN+rVV10 on Γ alone, at its own lattice constant. The values of HSE06+rVV10, rev-vdW-DF2, RPBE are single points at those structures, and not their own minima or saddles. HSE06's rVV10 has our DFT code's own fitted damping. RPBE has no dispersion. Each value under energies includes the change that r²SCAN+rVV10 gave on a Γ-centred 3×3 k-mesh. The periodic cell is neutral, with one guest, and the sheet free-standing, with no substrate, metal film or field. Energies are static, with no zero-point or thermal terms, and with collinear spin and no spin–orbit coupling.", "search": "The learned potential PET-MAD-S 1.6 proposed the structures: it dropped the atom on up to ten spots of each face (or of one, where they're alike) and put it at 16 random places in the sheet, all within 2.4 Å of the cell's middle, and relaxed 9 ways through, of which 1 had its minima relaxed in DFT. The minima and tops given here were then relaxed in r²SCAN+rVV10, with every atom free and the cell fixed, the tops by a climbing elastic band. The atom was also dropped on any of the usual sites that those lacked, and straight over the potential's best landing, in r²SCAN+rVV10 itself. The path is the lowest over all those hops, which may be joined through copies by symmetry. Hops that looked far lower than the highest weren't climbed. No search was made for a path on which one of the sheet's atoms goes on in the guest's place, so a lower route may exist.", "lab_check": "The barriers are unchecked, as we found no measured one for a metal's passage through a known opening. Against related measurements, mostly on supported sheets or bulk crystals, r²SCAN+rVV10 missed two of our marks. Taking a top under the free atom's energy plus 0.3 eV as passable, it gave 4 of 5 reported outcomes (3 of them inferred with DFT's help), but not the only one that was blocked, Au at bilayer silica. For K on graphene it gave a binding 46% (0.46 eV) stronger, and a height just over 7% lower, than those on graphite, against marks of 25% and 7%. It met our marks on 6 bond lengths in graphene's holes (1.2% off on average; 4 are EXAFS fits of N-doped carbon powders) and on adatoms' sites and magnetism (5 of 6 right, but not Co's site).", "known_errors": "The search can miss a lower path or minimum. A second one, with other random starts and twice the effort, moved 5 of 58 random cases' barriers by over 0.1 eV: one down by 0.4 eV (53%), and four up by 8 to 14%. Another learned potential led DFT to a barrier over 0.1 eV lower in 2 of 27 (by 4 to 5%), and to such a deeper minimum in 1 of 28 (by 7% of its binding). Cells about twice as large moved 10 barriers by 0.05 eV on average (1.5% of their mean, but 45% of the smallest), and their binding energies by up to 7%, though the cases that depend most on the k-mesh weren't among them. In 4 cases VASP, on the same structures, differed by up to 0.02 eV in the barrier (at most 8%) and up to 0.13 eV in the binding energy (29% of that one).", "definitions": "A minimum counts if the guest has pulled none of the sheet's atoms from its place, or else only where no other was found. A landing is the lowest such one that an atom dropped from that side relaxed into, which can lie within the sheet, or at which the proposed paths stopped at over 1.8 Å from the middle on that side, if the way from there has the same top. A barrier is the path's top over that landing, so it leaves out the energy to get away again afterwards. The binding energy is the free atom's and the empty sheet's, less that of the deepest minimum that counts, which needn't lie on the path. A height is over the sheet's middle plane, as that lies about the atom. The solid metal is bcc V.", "empty_sheet": {"cell": "Pt16Se32", "unstrained_lattice_constant_A": 3.684, "faces_are_alike": true, "widest_straight_channel_radius_to_the_nuclei_A": 1.22, "cell_moment_muB": {"r²SCAN+rVV10": 0.0, "HSE06+rVV10": 0.0, "rev-vdW-DF2": 0.0, "RPBE": 0.0}, "highest_filled_and_lowest_empty_level_from_the_upper_vacuum_eV": {"r²SCAN+rVV10": [-5.87, -4.3], "HSE06+rVV10": [-6.06, -4.14]}}, "free_atom_moment_muB": {"r²SCAN+rVV10": 5.0, "HSE06+rVV10": 5.0, "rev-vdW-DF2": 5.0, "RPBE": 5.0}, "outcome": "A trap lies on the path, out of which the atom has to climb about 1.6 eV in r²SCAN+rVV10, more than the barrier from above. In its deepest minimum the guest has taken the site of one Pt, which it has pushed 1.7 Å away. That minimum still counts, as that atom keeps at least half of its bonds.", "energies": {"barrier_from_above_eV": {"r²SCAN+rVV10": 0.27, "HSE06+rVV10": 0.22, "rev-vdW-DF2": 0.28, "RPBE": 0.28}, "binding_energy_eV": {"r²SCAN+rVV10": 4.31, "HSE06+rVV10": 3.79, "rev-vdW-DF2": 4.52, "RPBE": 3.97}, "top_over_the_free_atom_eV": {"r²SCAN+rVV10": -2.67, "HSE06+rVV10": -2.48, "rev-vdW-DF2": -2.8, "RPBE": -2.19}, "top_over_the_deepest_minimum_eV": {"r²SCAN+rVV10": 1.64, "HSE06+rVV10": 1.32, "rev-vdW-DF2": 1.72, "RPBE": 1.78}, "deepest_minimum_over_the_solid_metal_eV": {"r²SCAN+rVV10": 0.6}, "top_over_the_solid_metal_eV": {"r²SCAN+rVV10": 2.24}}, "agreement": {"barrier_from_above": "The 4 functionals span 0.06 eV (22% of r²SCAN+rVV10's value), and agree on the sign.", "binding_energy": "The 4 functionals span 0.73 eV (17% of r²SCAN+rVV10's value), and agree on the sign.", "top_over_the_free_atom": "The 4 functionals span 0.61 eV (23% of r²SCAN+rVV10's value), and agree on the sign."}, "landing_from_above": {"height_A": 2.19, "nearest_neighbours_A": {"Se": [2.41, 2.54, 2.54], "Pt": [2.5]}, "guest_hirshfeld_moment_muB": 2.66, "guest_bader_charge_e": 1.15, "sheet_bonds_opened": ["Pt–Se from 2.51 to 3.67 Å"], "largest_move_of_a_sheet_atom_A": 0.87, "cell_moment_muB": {"r²SCAN+rVV10": 3.0, "HSE06+rVV10": 3.0, "rev-vdW-DF2": 3.0, "RPBE": 3.0}, "highest_filled_and_lowest_empty_level_from_the_upper_vacuum_eV": {"r²SCAN+rVV10": [-4.88, -4.3], "HSE06+rVV10": [-5.16, -4.13]}}, "deepest_minimum": {"height_A": 0.71, "nearest_neighbours_A": {"Pt": [2.38], "Se": [2.42, 2.42, 2.43]}, "guest_hirshfeld_moment_muB": 1.74, "guest_bader_charge_e": 1.4, "sheet_bonds_opened": ["Pt–Se from 2.51 to 4.00 Å", "Pt–Se from 2.51 to 3.69 Å", "Pt–Se from 2.51 to 4.01 Å"], "largest_move_of_a_sheet_atom_A": 1.66, "cell_moment_muB": {"r²SCAN+rVV10": 1.0, "HSE06+rVV10": 1.0, "rev-vdW-DF2": 1.0, "RPBE": 1.0}, "highest_filled_and_lowest_empty_level_from_the_upper_vacuum_eV": {"r²SCAN+rVV10": [-5.4, -4.93], "HSE06+rVV10": [-5.68, -4.75]}}, "top_of_the_path": {"height_A": 1.89, "nearest_neighbours_A": {"Se": [2.33, 2.52], "Pt": [2.47]}, "guest_hirshfeld_moment_muB": 2.68, "guest_bader_charge_e": 1.16, "sheet_bonds_opened": ["Pt–Se from 2.51 to 3.84 Å"], "largest_move_of_a_sheet_atom_A": 1.1, "cell_moment_muB": {"r²SCAN+rVV10": 3.0, "HSE06+rVV10": 3.0, "rev-vdW-DF2": 3.0, "RPBE": 3.0}, "highest_filled_and_lowest_empty_level_from_the_upper_vacuum_eV": {"r²SCAN+rVV10": [-5.1, -4.36], "HSE06+rVV10": [-5.32, -4.18]}, "energy_of_bending_the_sheet_alone_eV": 2.22}, "path": {"about": "From above to below, in r²SCAN+rVV10, without the finer mesh. Energies count from the landing from above, and the images' include the smearing's entropy.", "steps": [{"minimum_eV": 0.0, "height_A": 2.19, "nearest_neighbours_A": {"Se": [2.41, 2.54, 2.54], "Pt": [2.5]}}, {"hop": "climbed", "top_eV": 0.31, "images_height_A": [2.19, 2.06, 1.89, 1.49, 1.21], "images_eV": [0.0, 0.12, 0.31, -0.16, -0.4], "images_cell_moment_muB": [3.0, 3.0, 3.0, 3.0, 3.0]}, {"minimum_eV": -0.4, "height_A": 1.21, "nearest_neighbours_A": {"Se": [2.4, 2.42, 2.46, 2.51], "Pt": [2.58, 2.65, 2.75]}}, {"hop": "climbed", "top_eV": -0.37, "images_height_A": [1.21, 1.13, 1.06, 0.94, 0.42, 0.71], "images_eV": [-0.4, -0.37, -0.64, -0.58, -0.99, -1.33], "images_cell_moment_muB": [3.0, 3.0, 3.0, 3.0, 1.0, 1.0], "its_dips_relaxed": [{"minimum_eV": -0.67, "height_A": 1.04, "nearest_neighbours_A": {"Se": [2.4, 2.4, 2.43, 2.66], "Pt": [2.62, 2.72, 2.72]}}]}, {"minimum_eV": -1.33, "height_A": 0.71, "nearest_neighbours_A": {"Pt": [2.38], "Se": [2.42, 2.42, 2.43]}}, {"hop": "climbed", "top_eV": -0.12, "images_height_A": [0.71, 0.24, 0.25, 0.21, -0.03, -0.22, -0.25, -0.26, -0.71], "images_eV": [-1.33, -1.03, -0.81, -0.61, -0.12, -0.55, -0.81, -1.11, -1.33], "images_cell_moment_muB": [1.0, 1.0, 1.0, 1.0, 1.0, 1.0, 1.0, 1.0, 1.0]}, {"minimum_eV": -1.33, "height_A": -0.71, "nearest_neighbours_A": {"Pt": [2.38], "Se": [2.42, 2.42, 2.43]}}, {"hop": "climbed", "top_eV": -0.37, "images_height_A": [-0.71, -0.53, -0.98, -1.08, -1.13, -1.21], "images_eV": [-1.33, -1.03, -0.57, -0.6, -0.37, -0.4], "images_cell_moment_muB": [1.0, 1.0, 3.0, 3.0, 3.0, 3.0]}, {"minimum_eV": -0.4, "height_A": -1.21, "nearest_neighbours_A": {"Se": [2.4, 2.42, 2.46, 2.51], "Pt": [2.58, 2.65, 2.75]}}, {"hop": "a copy of another by symmetry", "top_eV": 0.31, "images_height_A": [-1.21, -1.49, -1.89, -2.06, -2.19], "images_eV": [-0.4, -0.16, 0.31, 0.12, 0.0], "images_cell_moment_muB": [3.0, 3.0, 3.0, 3.0, 3.0]}, {"minimum_eV": 0.0, "height_A": -2.19, "nearest_neighbours_A": {"Se": [2.41, 2.54, 2.54], "Pt": [2.5]}}]}, "structures": {"about": "Cartesian positions in Å, from r²SCAN+rVV10, of the guest and of 24 of the sheet's atoms about its way.", "cell": [[14.737, 0.0, 0.0], [-7.368, 12.763, 0.0], [0.0, 0.0, 17.0]], "empty": ["Pt -0.92 1.60 0.00", "Se 0.92 0.53 1.33", "Se -0.92 -0.53 -1.33", "Se -0.92 3.72 1.33", "Se -2.76 2.66 -1.33", "Pt 2.76 -4.79 0.00", "Pt 0.92 -1.60 0.00", "Se 2.76 -2.66 1.33", "Se 0.92 -3.72 -1.33", "Pt 2.76 1.60 0.00", "Se 4.61 0.53 1.33", "Se 2.76 -0.53 -1.32", "Se 2.76 3.72 1.33", "Se 0.92 2.66 -1.33", "Pt 4.61 -1.60 0.00", "Se -4.61 -2.66 1.32", "Pt -4.61 1.60 0.00", "Se -2.76 0.53 1.33", "Se -4.61 -0.53 -1.33", "Pt -0.92 -4.79 0.00", "Se 0.92 -5.85 1.33", "Pt -2.76 -1.60 0.00", "Se -0.92 -2.66 1.33", "Se -2.76 -3.72 -1.33"], "landing_from_above": ["V 0.56 -1.80 2.17", "Pt -0.92 1.57 0.01", "Se 1.00 0.54 1.27", "Se -0.96 -0.61 -1.25", "Se -0.92 3.71 1.32", "Se -2.73 2.64 -1.31", "Pt 2.74 -4.77 0.01", "Pt 1.08 -1.51 -0.26", "Se 2.81 -2.60 1.27", "Se 0.83 -3.72 -1.25", "Pt 2.84 1.62 -0.09", "Se 4.65 0.56 1.23", "Se 3.07 -0.36 -1.62", "Se 2.78 3.72 1.29", "Se 0.92 2.64 -1.36", "Pt 4.66 -1.55 -0.09", "Se -4.72 -2.68 1.40", "Pt -4.58 1.60 0.00", "Se -2.76 0.55 1.38", "Se -4.54 -0.55 -1.30", "Pt -0.97 -4.81 0.14", "Se 0.94 -5.85 1.38", "Pt -2.81 -1.62 0.14", "Se -1.51 -3.00 1.87", "Se -2.78 -3.73 -1.20"], "deepest_minimum": ["V 0.86 -1.56 0.72", "Pt -0.90 1.58 0.05", "Se 0.95 0.71 1.54", "Se -1.01 -0.48 -1.41", "Se -0.94 3.73 1.38", "Se -2.73 2.64 -1.29", "Pt 2.72 -4.79 0.00", "Pt 1.14 -1.72 -1.64", "Se 2.87 -2.72 1.46", "Se 0.82 -4.10 -1.56", "Pt 2.78 1.64 0.06", "Se 4.62 0.54 1.35", "Se 3.04 -0.25 -1.57", "Se 2.74 3.74 1.42", "Se 0.93 2.67 -1.26", "Pt 4.59 -1.56 0.00", "Se -4.62 -2.65 1.38", "Pt -4.59 1.59 0.02", "Se -2.75 0.53 1.37", "Se -4.57 -0.55 -1.29", "Pt -0.95 -4.83 0.06", "Se 0.92 -5.87 1.35", "Pt -2.74 -1.61 0.05", "Se -1.07 -2.77 1.54", "Se -2.77 -3.73 -1.26"], "top_of_the_path": ["V -0.18 -1.39 1.98", "Pt -0.91 1.62 -0.01", "Se 1.01 0.72 1.31", "Se -0.96 -0.60 -1.22", "Se -0.91 3.75 1.29", "Se -2.76 2.65 -1.31", "Pt 2.73 -4.75 0.03", "Pt 1.06 -1.47 -0.15", "Se 2.78 -2.56 1.29", "Se 0.81 -3.65 -1.16", "Pt 2.85 1.63 -0.16", "Se 4.64 0.57 1.21", "Se 3.03 -0.41 -1.61", "Se 2.79 3.72 1.22", "Se 0.91 2.67 -1.42", "Pt 4.65 -1.56 -0.08", "Se -4.73 -2.70 1.42", "Pt -4.57 1.59 0.05", "Se -2.68 0.56 1.45", "Se -4.50 -0.56 -1.25", "Pt -0.98 -4.86 0.14", "Se 0.93 -5.88 1.38", "Pt -2.78 -1.64 0.22", "Se -1.63 -3.22 1.95", "Se -2.77 -3.71 -1.18"]}, "run_times": ["relaxation with r²SCAN+rVV10 in our DFT code (3 atoms): 9 s on 8 vCPUs (AMD EPYC).", "starting structures, relaxed by the learned potential PET-MAD-S 1.6 (48 atoms): 30 s on 4 vCPUs (AMD EPYC).", "r²SCAN+rVV10 relaxations in our DFT code, with searches for lower electronic states, 11 runs (48 to 49 atoms): 60 to 1,384 s each on 16 vCPUs (AMD EPYC).", "a search for resting places and paths, by the learned potential PET-MAD-S 1.6 (49 atoms): 544 s on 8 vCPUs (Intel Xeon).", "r²SCAN+rVV10 climbing elastic band in our DFT code, with a search for lower electronic states at its top, 4 runs (49 atoms): 665 to 1,963 s each on 16 vCPUs (AMD EPYC).", "single points in our DFT code, with searches for lower electronic states, by r²SCAN+rVV10, rev-vdW-DF2, RPBE, 5 runs (1 to 49 atoms): 315 to 520 s each on 16 vCPUs (AMD EPYC).", "HSE06+rVV10 single point in our DFT code, started from r²SCAN+rVV10's, with searches for lower electronic states, 4 runs (1 to 49 atoms): 17 to 43 s each on one H200.", "single points in our DFT code, with searches for lower electronic states, by r²SCAN+rVV10 (48 atoms): 205 s on 16 vCPUs (AMD EPYC).", "HSE06+rVV10 single point in our DFT code, started from r²SCAN+rVV10's, with searches for lower electronic states (48 atoms): 31 s on one H100.", "r²SCAN+rVV10 relaxation of the solid metal in our DFT code (1 atoms): 28 s on 8 vCPUs (AMD EPYC)."]}